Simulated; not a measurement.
{"title": "Infrared bands of the groups that end fluorinated bixbyite Y₂O₃(111), with 9.3 F per nm²", "sort": "a face's ending", "surface": "fluorinated bixbyite Y₂O₃(111), with 9.3 F per nm²", "series": [{"series": "faces that are ended with F (more)", "what_changes": "the surface", "here": "fluorinated bixbyite Y₂O₃(111), with 9.3 F per nm²"}], "method": {"structures": "The slab was cut from the bulk crystal, with 3 trilayers, of which the lowest is held. Some of the top layer's O were each exchanged for two F, at places that were sought with the learned potential PET-MAD and ranked in r²SCAN+rVV10. That layer is a disordered oxyfluoride, with one F in six below the plane of its Y, and one in the next trilayer. Its back is bare and relaxed. The ending has many forms. This is the lowest that a search found in this cell, and an adsorbate may bring about a lower one. The slab's highest filled level lies in its lower half, about 0.6 eV inside the upper half's gap. The slab's lowest empty level lies in its lower half, about 0.6 eV inside the upper half's gap. r²SCAN+rVV10 in our DFT code relaxed the slab. The periodic cell is 14.97 by 14.97 Å at 120°, with about 10 Å of vacuum along z. For this record each method relaxed all but the 40 held atoms again, in that same cell, by our quasi-Newton optimiser on VASP's forces, to 0.015 eV/Å unless a doubt says otherwise.", "dft": "Plane-wave PAW DFT in VASP 6.6.1, with a cutoff of 520 eV, the Γ point alone, Gaussian smearing of 0.01 eV, a dipole correction, and no spin unless a note says so. A value is r²SCAN+rVV10's unless it names another method.", "vibrations": "Each method's force constants are from central differences of its forces, at ±0.03 Å, or ±0.015 Å for an H on C, N, O, F or another H. Only the atoms whose positions are listed move: the top's ending groups, and usually the atoms that hold them. The others are held in place, and atoms that a translation of the slab relates share their constants.", "bands": "A band gathers nearby modes with one assignment, and gives their summed intensity and their mean wavenumber, weighted by the intensities of r²SCAN+rVV10's modes. Another method's modes, and those with every moving H replaced by D, are matched by overlap, and left out where that is poor. Modes under 300 cm⁻¹ aren't given, nor the slab's own, nor most that are dark because like groups move out of phase. A band's coupling is the kinetic energy that the held neighbours would have as free masses, as a share of its own. It's stated from 4%, where the band is less sure, and the band is left out from 8%, or from 30% for a ligand's own motion. Some that are given still lie among the slab's own phonons, and would mix with them.", "assignments": "Symmetric and antisymmetric compare a bridge's bonds to like atoms, and otherwise the like bonds of the atom that is named first.", "intensities": "An intensity is the usual double-harmonic one, per mole of cells, for only the named directions of the field. The normal one is from the slope of the whole cell's dipole, so it includes the slab's screening, and is that for a field in the vacuum. No in-plane one is given for a structure with spin, a gap under 0.5 eV or Born charges that failed our checks, where a band that looks weak may be strong for a field along the surface."}, "known_errors": ["Against 27 measured bands of groups on oxides and nitrides, mostly as powders or films, r²SCAN+rVV10's wavenumbers (with anharmonicity for stretches of H, and otherwise harmonic) are a median 1.5% off, or 27 cm⁻¹, with 11 too high. 25 are within 6%, and the worst is 9% off. Of 24 differences of 20 cm⁻¹ or more between like bands, 19 have the right sign, and their median error is 60%. 2 more measured bands couldn't be matched with a calculated one. 1 hadn't finished, and couldn't turn the verdict. That missed our marks, which were a median of 2.5%, nine in ten within 6%, four signs in five, and differences to 50%.", "Intensities weren't checked on surfaces. In 21 measured bands of 8 small gases, r²SCAN+rVV10's are a median 18% off, and lie between 0.7 and 1.6 times the measured ones, which are themselves unsure by 10 to 20%.", "On 10 structures, letting one more shell of atoms move moved the bands above 1200 cm⁻¹ by a median of under 0.1% (at most 0.9%), and moved or split the lower ones by a median 0.7% (at most 7.4%). The former's intensities of over 10 km/mol changed by a median of under 1% (at most 87%).", "On 10 structures, a cutoff of 800 eV with finer grids (or on a metal a finer k-mesh and semicore shells) moved the bands above 1200 cm⁻¹ by a median 0.4% (at most 0.9%), and moved or split the lower ones by a median 0.2% (at most 2.1%). The former's intensities of over 10 km/mol changed by a median 3% (at most 25%).", "Wavenumbers are unscaled, and are for this one structure at rest, with its periodic images moving in phase. Overtones, Fermi resonances, line widths, temperature, other conformers and sites, and coupling to groups that are held are all left out."], "on_this_surface": {"moving_atoms": "Y₂₀F₁₈", "modes_given": "0 of 114", "strongest_left_out_for_their_coupling": ["Y–F stretch of F on three Y", "antisymmetric Y–F stretch of F on four Y", "antisymmetric Y–F stretch of F on three Y", "symmetric Y–F stretch of F on three Y"], "positions_Å": "Y54 7.20 10.74 8.62; Y56 5.70 14.32 8.62; Y57 9.55 13.82 8.60; Y58 5.82 7.45 8.57; Y93 -3.75 12.97 11.57; Y94 14.89 6.47 11.69; Y95 5.62 9.83 11.59; Y96 -1.85 9.79 11.70; Y97 1.91 9.70 11.71; Y98 13.25 3.15 11.66; Y99 7.41 0.02 11.74; Y100 7.49 13.08 11.69; Y101 11.22 6.56 11.79; Y102 3.64 6.41 11.78; Y103 3.75 12.97 12.02; Y104 7.56 6.42 11.86; Y105 1.76 3.14 12.08; Y106 9.29 3.13 11.86; Y107 5.51 3.24 11.81; Y108 9.31 9.76 12.01; F110 5.66 7.57 11.40; F112 13.13 5.32 12.69; F113 -1.99 11.83 12.75; F114 3.81 8.73 12.67; F115 3.78 15.09 12.91; F116 3.62 2.13 12.95; F117 7.43 8.69 12.90; F118 5.76 11.87 12.78; F120 9.26 12.00 12.79; F121 11.13 8.66 12.99; F122 1.85 5.34 12.98; F123 2.03 11.80 12.99; F124 -0.01 8.66 12.79; F125 7.65 1.98 12.96; F126 7.48 12.97 9.47; F127 9.43 5.52 12.87; F128 11.20 4.26 11.47; F129 5.48 5.46 12.84"}, "notes": ["No band is left to give on this surface, since every mode is too low, dark, the slab's own, or too strongly coupled to the held atoms."], "run_times": ["r²SCAN+rVV10 relaxation in VASP, after a rough warm-up in PBEsol (129 atoms): 2,543 s on 32 vCPUs (Intel Xeon).", "r²SCAN+rVV10 force constants and dipole derivatives by finite differences in VASP, after a rough warm-up in PBEsol, 19 runs (129 atoms): 4,266 to 9,136 s each on 32 vCPUs (AMD EPYC, Intel Xeon).", "rev-vdW-DF2 relaxation in VASP, after a rough warm-up in PBEsol (129 atoms): 1,271 s on 32 vCPUs (Intel Xeon).", "rev-vdW-DF2 force constants and dipole derivatives by finite differences in VASP, after a rough warm-up in PBEsol, 10 runs (129 atoms): 2,902 to 7,002 s each on 32 vCPUs (AMD EPYC, Intel Xeon).", "PBEsol relaxation in VASP, after a rough warm-up in PBEsol (129 atoms): 2,889 s on 32 vCPUs (AMD EPYC).", "PBEsol force constants and dipole derivatives by finite differences in VASP, after a rough warm-up in PBEsol, 5 runs (129 atoms): 5,548 to 9,441 s each on 32 vCPUs (AMD EPYC).", "PBEsol Born charges by perturbation theory in VASP, after a rough warm-up in PBEsol (129 atoms): 5,628 s on 32 vCPUs (Intel Xeon)."]}